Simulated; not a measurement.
{"formula": "AlTaO4", "space_group": "C2/m", "property": "point defect", "of": {"defect": "Al on Ta's site"}, "method": {"name": "r²SCAN supercell at one k-point, searched from several starting structures in PBEsol, relaxed in VASP, given its energies by single points in our DFT code, corrected for its size, and set against HSE06's band edges", "program": "VASP 6.6.1 for the supercells' structures, with our DFT code for their energies, our DFT code for the band edges and the permittivity, and pydefect 0.10.1 for the correction", "known_error": "This sort of defect wasn't checked systematically, but donors' levels deeper than 0.1 eV were 0.4 eV from measured ones on average, and anion vacancies' 0.6 eV; formation energies were 0.5 eV off for Schottky and Frenkel pairs, nearly all in halides, and a like calculation of neutral oxygen vacancies was 0.8 eV off. All those tests but the oxygen vacancies' had VASP's energies for the supercells, and not our DFT code's. The cells weren't relaxed again in our DFT code, which would usually change the energies only slightly. A capture's relaxation and emission peak are more sensitive to that."}, "notes": ["Charges from +2 to −2 were calculated, in a supercell of 96 atoms whose images lie 9.9 Å apart. There, at one mean-value k-point, away from Γ, VASP relaxed 15 defect structures with PBEsol, and then, with r²SCAN, the best at each charge that the defect held. A relaxation stops, often at its first step in the second functional, once it is predicted to gain under 4 meV more in the first or 8 meV in the second, and that gain is counted. One that runs out of steps may have up to 50 meV left. The size correction (after Kumagai and Oba) uses a static permittivity of 9.0 to 13.3 by axis.", "The remaining notes are on the crystal's structure and ground state.", "A real form can lie above another if it is made at high pressure or temperature. DFT can also misrank two forms, as r²SCAN puts rutile above anatase, and hcp Co above bcc.", "In a wide-gap oxide of Ti, V, Nb, Ta, Mo or W, the gap in r²SCAN is typically 0 to 15% below the measured edge of absorption, by our tests."], "caution": "Some of these results are doubtful; see the notes after them.", "values": {"host_band_gap_eV": 5.74, "stable_charges": [2, 1, -1, -2], "transition_levels": [{"charges": "+2/+1", "above_valence_band_eV": 0.07, "below_conduction_band_eV": 5.67}, {"charges": "+1/-1", "above_valence_band_eV": 1.59, "below_conduction_band_eV": 4.15}, {"charges": "-1/-2", "above_valence_band_eV": 2.64, "below_conduction_band_eV": 3.1}], "formation_energy_with_fermi_level_at_valence_band_top_eV": {"+2": 1.98, "+1": 2.05, "0": 4.16, "-1": 5.23, "-2": 7.87}, "formation_energy_with_fermi_level_in_mid_gap_eV": 2.13, "growth_for_these_energies": {"favours_the_defect": "most", "chemical_potentials_from_elements_at_0_K_eV": {"Al": -6.62, "Ta": -8.19}, "in_equilibrium_with": ["O₂ gas at 1000 K and 1 bar", "solid Al₂O₃ from the Materials Project"]}, "opposite_growth": {"chemical_potentials_from_elements_at_0_K_eV": {"Al": -1.99, "Ta": -0.15}, "in_equilibrium_with": ["solid Ta₂O₅ (structure by analogy)", "solid Al₂Ta₆O₁₁ from our own calculations"], "adds_to_formation_energy_eV": 3.41}, "unpaired_electrons": {"+2": 0, "+1": 1, "-1": 1, "-2": 0}, "capture_of_a_carrier": {"charge_before": -1, "captures": "electron", "zero_phonon_line_eV": 3.1, "relaxation_energy_eV": null, "mean_phonon_energy_meV": null, "huang_rhys_factor": null, "classical_barrier_to_nonradiative_capture_eV": null, "emission_peak_if_radiative_eV": null, "emission_width_at_300_K_eV": null}}, "structure": {"cell": {"a": 12.131, "b": 3.779, "c": 6.457, "beta": 107.69}, "sites": [["Al", "4i", 0.2009, 0, 0.3208], ["Ta", "4i", 0.1057, 0, 0.7334], ["O", "4i", 0.0576, 0, 0.3646], ["O", "4i", 0.1413, 0, 0.026], ["O", "4i", 0.2623, 0, 0.642], ["O", "4i", 0.3585, 0, 0.2974]], "relaxed_in": "r²SCAN", "starting_structure": "a measured one from the Crystallography Open Database"}, "ground_state": {"method": "r²SCAN", "program": "our DFT code", "energy_above_hull_meV_per_atom": 7, "magnetic_order": "none"}, "notes_on_the_results": {"notes": ["Aligned by the mean electrostatic potential, HSE06's valence-band top lies 0.76 eV below r²SCAN's, and its conduction-band bottom 0.33 eV above r²SCAN's, whose gap is 4.65 eV with the supercell's settings. These values leave out spin–orbit coupling, which hardly changes the ground state's gap. Unless it is said below, a deep level stays put while those edges move, so its depth changes by that edge's shift.", "The formation energies and levels are from single points in our DFT code with r²SCAN, at the same k-point, on the structures that VASP relaxed: the perfect cell's and the defect's at charges of +2, +1, 0, −1 and −2. The elements' energies are our DFT code's too, as the chemical potentials are. The structures, the spins, the orbitals that decide which states count and the relaxation that follows a capture are VASP's. So are r²SCAN's own gap and band edges above, and the energy by which the perfect crystal traps a carrier, which therefore compares only roughly with the energies here.", "The level (+1/−1) takes more than one electron at once (negative U), and there the charge 0 lies 0.51 eV higher.", "At a charge of −2, it has 5 O at 1.72 to 2.21 Å, where Ta had 5 O at 1.81 to 2.15 Å. At a charge of −1, with one unpaired electron and 80% of the atoms' spin on one O, it has 6 O at 1.83 to 2.09 Å, where Ta had 5 O at 1.81 to 2.15 Å. At a charge of +1, with one unpaired electron and 89% of the atoms' spin on two O, it has 5 O at 1.80 to 1.87 Å, where Ta had 5 O at 1.81 to 2.15 Å (of which 1 O is now 2.36 Å away), and lies 0.6 Å off the site, and one O atom has moved 1.6 Å off its site. At a charge of +2, it has 5 O at 1.78 to 1.85 Å, where Ta had 5 O at 1.81 to 2.15 Å (of which 1 O is now 2.36 Å away), and lies 0.6 Å off the site, and one O atom has moved 1.6 Å off its site.", "At a charge of −1 the defect can capture an electron from the conduction-band bottom, which frees 3.10 eV. The energy that the atoms then give to phonons is too sensitive to the small forces that were left on the initial structure, so it isn't given, and nor is what follows from it. Any error in HSE06's gap passes into these energies. The electron is taken from its band's edge, though by this method it first traps itself in this crystal, by 0.38 eV, which would lower the zero-phonon line by as much.", "That near the valence-band top, and at so high a charge, (+2/+1) may not lie in the gap at all, given the error of the correction for the cell's size.", "O₂ is taken as no richer than at 1000 K and 1 bar, and all else is at 0 K. With the Fermi level less than 1.81 eV below the conduction-band bottom its energy is below zero, so it would form until it had pushed the Fermi level back.", "The level (+2/+1) lies inside r²SCAN's own valence band, and would leave the gap if it moved with that edge to HSE06's. By this method, the last hole at a charge of +2 is bound hardly more deeply, if at all, than one that traps itself in the perfect crystal, which gains 0.71 eV with its self-interaction avoided. So it may belong or pass to the host, and that charge may not be stable. This Al has no valence electron left to give once the defect's charge is −2, so at +2 the further holes are on the host's atoms, some of which may have formed a new bond. Only the nearest neighbours are listed, so longer bonds may be left out. In such a compound of Ta, HSE06's gap may be too wide as well as too narrow, and the levels' depths err with it. The edges' error also passes into the formation energies of charged states, and of those with a shallow or localised carrier.", "The remaining notes are on the crystal's structure and ground state.", "The crystal lies 7 meV per atom above another structure of this formula, a measured one (COD 9004254) in space group Pbcn."]}, "run_times": {"this_property": ["Our DFT code, r²SCAN single point, 7 runs: from 5 s (12 atoms, 72 k-points) to 5.3 min (96 atoms, 1 k-point, spin-polarised) on 4 vCPUs (Intel Xeon), summing to 11 min.", "Our DFT code, HSE06 single point with band energies (12 atoms, 36 k-points, bands at 7 k-points): 35 s on 16 vCPUs (AMD EPYC).", "Our DFT code, r²SCAN single point with band energies (12 atoms, 128 k-points, bands at 4 k-points): 8 s on 4 vCPUs (AMD EPYC).", "Our DFT code, r²SCAN DFPT Γ-point phonons, permittivity and Born charges with their ground state (12 atoms, 72 k-points, further k-points of its own for the field's response): 15 s on 16 vCPUs (AMD EPYC).", "pydefect, finite-size charge corrections, 17 runs: 2 to 4 s each on 4 vCPUs (AMD EPYC), summing to 49 s.", "Its runs, timed or not, include those on the perfect crystal, and any on an element, but not those behind its hull of competing phases."]}}